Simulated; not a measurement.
{"material": "amorphous Zr₀.₇La₀.₃O₁.₈₅ on 4H-SiC", "family": "amorphous insulators on GaN and silicon carbide", "design": {"channel": "4H-SiC", "host": "Zr", "guest": "La", "share": 0.3, "nitrogen": 0}, "what": "one periodic stack of amorphous Zr₀.₇La₀.₃O₁.₈₅ and 4H-SiC(0001), with two interfaces", "formula": "La10Zr23C120H24O73Si120", "method": "Quenched from the melt with the learned potential PET-MAD, and partly relaxed in r²SCAN with the channel's inner planes held. The barriers use this stack's line-up, HSE06 edges for the channel, and dielectric-dependent PBE0 edges for the vibrating glass. The channel is two mirrored halves, whose backs are capped with hydrogen and face each other across a gap.", "check_against_measurements": {"summary": "Barriers for holes were compared with 18 photoemission values from three groups, mostly of simple oxides on GaN. A change of insulator within one group's values was 0.63 eV off, against 1.03 eV for predicting no change, but among the metal oxides alone it was hardly better than predicting no change. Barriers for electrons failed the same check (1.6 eV off, no better than no change), and oxynitrides, the interface's own dipole and the other properties are unchecked.", "properties": {"barrier for holes": {"bar": "missed, with an error in a change of 0.63 eV, where 0.5 was allowed and predicting no change gives 1.03", "least_change_taken_as_resolved": "0.65 eV"}}, "failed": {"barrier for electrons": "an error in a change of 1.63 eV, against a bar of 0.50 and 1.60 for predicting no change"}}, "known_limit": "Against 12 measured cases on GaN and SiC, ten of this method's conduction edges were within about 0.8 eV, as often high as low. MgO's was about 3 eV too low, and that of an oxide of Al and Ti 1.5 eV too high. So a change in the barrier for electrons between insulators was no better than predicting none.", "caveats": ["By our own rule, a cell is partly crystallised if its cations' strongest Bragg peak is over half a perfect crystal's. Glassy ones have 0.15 to 0.4 of it, and some lie between.", "The hybrid's gaps of these glasses can miss those of real films by about 2 eV either way. Silica's is 9.9 eV against a measured 8.9 (Afanas'ev and Stesmans, 2000), and MgO's barriers on GaN are 2.3 eV for holes and 0.1 for electrons, against a measured 1.2 and 2.8 (Supardan and colleagues, 2019)."], "quench_ps": 13.8, "partly_crystallised": false, "strongest_bragg_peak_of_the_cations": 0.292, "barriers_ev": {"electrons": 0.276, "holes": 2.316}, "r2scan_gap_at_one_k_point_ev": 2.718, "largest_force_left_ev_angstrom": 0.052, "structure_from_learned_potential": {"lattice_angstrom": [[9.228, 5.328, 0.0], [-9.228, 5.328, 0.0], [0.0, 0.0, 44.756]], "sites_fractional": [["Si", 0.9995, 0.5046, 0.6131], ["Si", 0.1658, 0.8371, 0.6129], ["Si", 0.9963, 0.0005, 0.6136], ["Si", 0.1673, 0.3366, 0.612], ["Si", 0.3319, 0.6685, 0.6116], ["Si", 0.331, 0.168, 0.6118], ["Si", 0.4967, 0.5022, 0.6127], ["Si", 0.6622, 0.8352, 0.6132], ["Si", 0.4968, 0.0029, 0.6109], ["Si", 0.663, 0.3335, 0.6114], ["Si", 0.8322, 0.6703, 0.6134], ["Si", 0.8298, 0.1684, 0.6125], ["C", 0.1653, 0.6691, 0.5986], ["C", 0.3306, 0.0016, 0.5977], ["C", 0.163, 0.1665, 0.5988], ["C", 0.3327, 0.5027, 0.5976], ["C", 0.4983, 0.8355, 0.598], ["C", 0.498, 0.3362, 0.5982], ["C", 0.6655, 0.6695, 0.5994], ["C", 0.8302, 0.0009, 0.5991], ["C", 0.6652, 0.1688, 0.5976], ["C", 0.8315, 0.5027, 0.5991], ["C", 0.9979, 0.8351, 0.599], ["C", 0.9978, 0.336, 0.5991], ["Si", 0.1663, 0.6669, 0.5563], ["Si", 0.3325, 0.0, 0.5559], ["Si", 0.1656, 0.1661, 0.5564], ["Si", 0.3333, 0.5004, 0.5559], ["Si", 0.4999, 0.8335, 0.556], ["Si", 0.4996, 0.334, 0.5561], ["Si", 0.6666, 0.6674, 0.5566], ["Si", 0.8328, 0.9999, 0.5565], ["Si", 0.6666, 0.1671, 0.5557], ["Si", 0.8332, 0.5007, 0.5564], ["Si", 0.9995, 0.8337, 0.5565], ["Si", 0.9995, 0.3339, 0.5565], ["C", 0.1667, 0.5, 0.5421], ["C", 0.3333, 0.8333, 0.5421], ["C", 0.1667, 1.0, 0.5421], ["C", 0.3333, 0.3333, 0.5421], ["C", 0.5, 0.6667, 0.5421], ["C", 0.5, 0.1667, 0.5421], ["C", 0.6667, 0.5, 0.5421], ["C", 0.8333, 0.8333, 0.5421], ["C", 0.6667, 1.0, 0.5421], ["C", 0.8333, 0.3333, 0.5421], ["C", 0.0, 0.6667, 0.5421], ["C", 0.0, 0.1667, 0.5421], ["Si", 0.1667, 0.5, 0.4998], ["Si", 0.3333, 0.8333, 0.4998], ["Si", 0.1667, 1.0, 0.4998], ["Si", 0.3333, 0.3333, 0.4998], ["Si", 0.5, 0.6667, 0.4998], ["Si", 0.5, 0.1667, 0.4998], ["Si", 0.6667, 0.5, 0.4998], ["Si", 0.8333, 0.8333, 0.4998], ["Si", 0.6667, 1.0, 0.4998], ["Si", 0.8333, 0.3333, 0.4998], ["Si", 0.0, 0.6667, 0.4998], ["Si", 0.0, 0.1667, 0.4998], ["C", 0.1667, 0.6667, 0.4857], ["C", 0.3333, 0.0, 0.4857], ["C", 0.1667, 0.1667, 0.4857], ["C", 0.3333, 0.5, 0.4857], ["C", 0.5, 0.8333, 0.4857], ["C", 0.5, 0.3333, 0.4857], ["C", 0.6667, 0.6667, 0.4857], ["C", 0.8333, 0.0, 0.4857], ["C", 0.6667, 0.1667, 0.4857], ["C", 0.8333, 0.5, 0.4857], ["C", 0.0, 0.8333, 0.4857], ["C", 0.0, 0.3333, 0.4857], ["Si", 0.1667, 0.6667, 0.4435], ["Si", 0.3333, 0.0, 0.4435], ["Si", 0.1667, 0.1667, 0.4435], ["Si", 0.3333, 0.5, 0.4435], ["Si", 0.5, 0.8333, 0.4435], ["Si", 0.5, 0.3333, 0.4435], ["Si", 0.6667, 0.6667, 0.4435], ["Si", 0.8333, 0.0, 0.4435], ["Si", 0.6667, 0.1667, 0.4435], ["Si", 0.8333, 0.5, 0.4435], ["Si", 0.0, 0.8333, 0.4435], ["Si", 0.0, 0.3333, 0.4435], ["C", 1.0, 0.5, 0.4296], ["C", 0.1667, 0.8333, 0.4296], ["C", 0.0, 0.0, 0.4296], ["C", 0.1667, 0.3333, 0.4296], ["C", 0.3333, 0.6667, 0.4296], ["C", 0.3333, 0.1667, 0.4296], ["C", 0.5, 0.5, 0.4296], ["C", 0.6667, 0.8333, 0.4296], ["C", 0.5, 1.0, 0.4296], ["C", 0.6667, 0.3333, 0.4296], ["C", 0.8333, 0.6667, 0.4296], ["C", 0.8333, 0.1667, 0.4296], ["Si", 1.0, 0.5, 0.3873], ["Si", 0.1667, 0.8333, 0.3873], ["Si", 0.0, 0.0, 0.3873], ["Si", 0.1667, 0.3333, 0.3873], ["Si", 0.3333, 0.6667, 0.3873], ["Si", 0.3333, 0.1667, 0.3873], ["Si", 0.5, 0.5, 0.3873], ["Si", 0.6667, 0.8333, 0.3873], ["Si", 0.5, 1.0, 0.3873], ["Si", 0.6667, 0.3333, 0.3873], ["Si", 0.8333, 0.6667, 0.3873], ["Si", 0.8333, 0.1667, 0.3873], ["C", 0.1667, 0.6667, 0.3732], ["C", 0.3333, 0.0, 0.3732], ["C", 0.1667, 0.1667, 0.3732], ["C", 0.3333, 0.5, 0.3732], ["C", 0.5, 0.8333, 0.3732], ["C", 0.5, 0.3333, 0.3732], ["C", 0.6667, 0.6667, 0.3732], ["C", 0.8333, 0.0, 0.3732], ["C", 0.6667, 0.1667, 0.3732], ["C", 0.8333, 0.5, 0.3732], ["C", 0.0, 0.8333, 0.3732], ["C", 0.0, 0.3333, 0.3732], ["H", 0.1667, 0.6667, 0.3493], ["H", 0.3333, 0.0, 0.3493], ["H", 0.1667, 0.1667, 0.3493], ["H", 0.3333, 0.5, 0.3493], ["H", 0.5, 0.8333, 0.3493], ["H", 0.5, 0.3333, 0.3493], ["H", 0.6667, 0.6667, 0.3493], ["H", 0.8333, 0.0, 0.3493], ["H", 0.6667, 0.1667, 0.3493], ["H", 0.8333, 0.5, 0.3493], ["H", 0.0, 0.8333, 0.3493], ["H", 0.0, 0.3333, 0.3493], ["Si", 0.0028, 0.4969, 0.9985], ["Si", 0.1665, 0.835, 0.0008], ["Si", 0.0019, 0.0033, 0.0012], ["Si", 0.173, 0.334, 0.0019], ["Si", 0.3377, 0.6653, 0.0004], ["Si", 0.3357, 0.1699, 0.9988], ["Si", 0.501, 0.5034, 0.9992], ["Si", 0.6692, 0.8363, 0.9997], ["Si", 0.5004, 0.9986, 0.9998], ["Si", 0.6684, 0.3347, 0.9986], ["Si", 0.8341, 0.6653, 0.9992], ["Si", 0.8359, 0.1695, 0.0018], ["C", 0.1685, 0.6668, 0.0129], ["C", 0.3349, 0.0021, 0.0131], ["C", 0.1699, 0.1665, 0.0147], ["C", 0.337, 0.5011, 0.015], ["C", 0.5021, 0.8339, 0.0142], ["C", 0.5018, 0.3362, 0.013], ["C", 0.6686, 0.6681, 0.0129], ["C", 0.8342, 0.0014, 0.0144], ["C", 0.6664, 0.1669, 0.0138], ["C", 0.8369, 0.5004, 0.013], ["C", 0.9991, 0.8331, 0.0141], ["C", 0.0041, 0.3342, 0.0145], ["Si", 0.1666, 0.6664, 0.0558], ["Si", 0.3338, 0.0007, 0.056], ["Si", 0.1675, 0.1666, 0.0566], ["Si", 0.3343, 0.5003, 0.0567], ["Si", 0.5004, 0.8335, 0.0563], ["Si", 0.5002, 0.334, 0.0557], ["Si", 0.6668, 0.6666, 0.0559], ["Si", 0.8332, 0.0, 0.0566], ["Si", 0.6662, 0.1667, 0.0561], ["Si", 0.8341, 0.5002, 0.0557], ["Si", 0.9995, 0.8328, 0.0563], ["Si", 0.0007, 0.3339, 0.0565], ["C", 0.1667, 0.5, 0.0702], ["C", 0.3333, 0.8333, 0.0702], ["C", 0.1667, 1.0, 0.0702], ["C", 0.3333, 0.3333, 0.0702], ["C", 0.5, 0.6667, 0.0702], ["C", 0.5, 0.1667, 0.0702], ["C", 0.6667, 0.5, 0.0702], ["C", 0.8333, 0.8333, 0.0702], ["C", 0.6667, 1.0, 0.0702], ["C", 0.8333, 0.3333, 0.0702], ["C", 0.0, 0.6667, 0.0702], ["C", 0.0, 0.1667, 0.0702], ["Si", 0.1667, 0.5, 0.1125], ["Si", 0.3333, 0.8333, 0.1125], ["Si", 0.1667, 1.0, 0.1125], ["Si", 0.3333, 0.3333, 0.1125], ["Si", 0.5, 0.6667, 0.1125], ["Si", 0.5, 0.1667, 0.1125], ["Si", 0.6667, 0.5, 0.1125], ["Si", 0.8333, 0.8333, 0.1125], ["Si", 0.6667, 1.0, 0.1125], ["Si", 0.8333, 0.3333, 0.1125], ["Si", 0.0, 0.6667, 0.1125], ["Si", 0.0, 0.1667, 0.1125], ["C", 0.1667, 0.6667, 0.1266], ["C", 0.3333, 0.0, 0.1266], ["C", 0.1667, 0.1667, 0.1266], ["C", 0.3333, 0.5, 0.1266], ["C", 0.5, 0.8333, 0.1266], ["C", 0.5, 0.3333, 0.1266], ["C", 0.6667, 0.6667, 0.1266], ["C", 0.8333, 0.0, 0.1266], ["C", 0.6667, 0.1667, 0.1266], ["C", 0.8333, 0.5, 0.1266], ["C", 0.0, 0.8333, 0.1266], ["C", 0.0, 0.3333, 0.1266], ["Si", 0.1667, 0.6667, 0.1688], ["Si", 0.3333, 0.0, 0.1688], ["Si", 0.1667, 0.1667, 0.1688], ["Si", 0.3333, 0.5, 0.1688], ["Si", 0.5, 0.8333, 0.1688], ["Si", 0.5, 0.3333, 0.1688], ["Si", 0.6667, 0.6667, 0.1688], ["Si", 0.8333, 0.0, 0.1688], ["Si", 0.6667, 0.1667, 0.1688], ["Si", 0.8333, 0.5, 0.1688], ["Si", 0.0, 0.8333, 0.1688], ["Si", 0.0, 0.3333, 0.1688], ["C", 1.0, 0.5, 0.1827], ["C", 0.1667, 0.8333, 0.1827], ["C", 0.0, 0.0, 0.1827], ["C", 0.1667, 0.3333, 0.1827], ["C", 0.3333, 0.6667, 0.1827], ["C", 0.3333, 0.1667, 0.1827], ["C", 0.5, 0.5, 0.1827], ["C", 0.6667, 0.8333, 0.1827], ["C", 0.5, 1.0, 0.1827], ["C", 0.6667, 0.3333, 0.1827], ["C", 0.8333, 0.6667, 0.1827], ["C", 0.8333, 0.1667, 0.1827], ["Si", 1.0, 0.5, 0.225], ["Si", 0.1667, 0.8333, 0.225], ["Si", 0.0, 0.0, 0.225], ["Si", 0.1667, 0.3333, 0.225], ["Si", 0.3333, 0.6667, 0.225], ["Si", 0.3333, 0.1667, 0.225], ["Si", 0.5, 0.5, 0.225], ["Si", 0.6667, 0.8333, 0.225], ["Si", 0.5, 1.0, 0.225], ["Si", 0.6667, 0.3333, 0.225], ["Si", 0.8333, 0.6667, 0.225], ["Si", 0.8333, 0.1667, 0.225], ["C", 0.1667, 0.6667, 0.2391], ["C", 0.3333, 0.0, 0.2391], ["C", 0.1667, 0.1667, 0.2391], ["C", 0.3333, 0.5, 0.2391], ["C", 0.5, 0.8333, 0.2391], ["C", 0.5, 0.3333, 0.2391], ["C", 0.6667, 0.6667, 0.2391], ["C", 0.8333, 0.0, 0.2391], ["C", 0.6667, 0.1667, 0.2391], ["C", 0.8333, 0.5, 0.2391], ["C", 0.0, 0.8333, 0.2391], ["C", 0.0, 0.3333, 0.2391], ["H", 0.1667, 0.6667, 0.263], ["H", 0.3333, 0.0, 0.263], ["H", 0.1667, 0.1667, 0.263], ["H", 0.3333, 0.5, 0.263], ["H", 0.5, 0.8333, 0.263], ["H", 0.5, 0.3333, 0.263], ["H", 0.6667, 0.6667, 0.263], ["H", 0.8333, 0.0, 0.263], ["H", 0.6667, 0.1667, 0.263], ["H", 0.8333, 0.5, 0.263], ["H", 0.0, 0.8333, 0.263], ["H", 0.0, 0.3333, 0.263], ["O", 0.8819, 0.1129, 0.9129], ["Zr", 0.4743, 0.2203, 0.6819], ["O", 0.2272, 0.4579, 0.7933], ["O", 0.3436, 0.9536, 0.8892], ["O", 0.3208, 0.194, 0.7109], ["O", 0.8129, 0.8144, 0.9116], ["O", 0.6712, 0.0311, 0.7519], ["Zr", 0.8706, 0.845, 0.6838], ["O", 0.5032, 0.0124, 0.6472], ["O", 0.6045, 0.5019, 0.913], ["O", 0.4916, 0.5126, 0.6492], ["O", 0.9223, 0.6269, 0.7974], ["O", 0.6598, 0.3312, 0.6485], ["O", 0.6713, 0.3595, 0.8656], ["Zr", 0.8177, 0.4848, 0.6774], ["O", 0.5903, 0.4394, 0.8137], ["O", 0.7967, 0.7252, 0.7592], ["Zr", 0.6098, 0.6921, 0.9269], ["Zr", 0.8242, 0.1558, 0.8329], ["O", 0.902, 0.6526, 0.7097], ["O", 0.1876, 0.3351, 0.9655], ["O", 0.5508, 0.851, 0.9117], ["La", 0.5011, 0.8127, 0.8567], ["O", 0.9813, 0.9889, 0.6505], ["O", 0.4716, 0.8293, 0.6988], ["La", 0.8172, 0.7835, 0.816], ["O", 0.7699, 0.9317, 0.8532], ["O", 0.5542, 0.6896, 0.8181], ["O", 0.4002, 0.1377, 0.8318], ["O", 0.8369, 0.6693, 0.9618], ["O", 0.8404, 0.1747, 0.9649], ["O", 0.0421, 0.7161, 0.9089], ["O", 0.3488, 0.3938, 0.8413], ["O", 0.2077, 0.3417, 0.9101], ["Zr", 0.5086, 0.1504, 0.8739], ["La", 0.1698, 0.1438, 0.8203], ["O", 0.6185, 0.4222, 0.6982], ["O", 0.3645, 0.7279, 0.7586], ["Zr", 0.5136, 0.2337, 0.7935], ["O", 0.0174, 0.1861, 0.8554], ["La", 0.8034, 0.4546, 0.9225], ["O", 0.6584, 0.6995, 0.7022], ["O", 0.4139, 0.2679, 0.891], ["O", 0.5509, 0.1039, 0.7039], ["Zr", 0.2393, 0.0624, 0.745], ["Zr", 0.6455, 0.0132, 0.6772], ["O", 0.459, 0.5218, 0.7536], ["Zr", 0.4659, 0.6378, 0.6791], ["Zr", 0.9962, 0.8507, 0.9383], ["O", 0.0713, 0.942, 0.7763], ["Zr", 0.3707, 0.3335, 0.9318], ["O", 0.4203, 0.0636, 0.7639], ["O", 0.6707, 0.8437, 0.9628], ["O", 0.8659, 0.3543, 0.7], ["O", 0.0035, 0.0039, 0.9647], ["Zr", 0.1417, 0.8369, 0.8733], ["O", 0.0054, 0.478, 0.9618], ["O", 0.0165, 0.9432, 0.7179], ["La", 0.0331, 0.2578, 0.6861], ["O", 0.6495, 0.8343, 0.6508], ["O", 0.4858, 0.614, 0.8852], ["O", 0.9957, 0.516, 0.6502], ["O", 0.1682, 0.8386, 0.6492], ["Zr", 0.6403, 0.5475, 0.7359], ["O", 0.3262, 0.2385, 0.7795], ["O", 0.2189, 0.7026, 0.8604], ["O", 0.8338, 0.6724, 0.6509], ["O", 0.8958, 0.082, 0.8003], ["O", 0.9346, 0.3804, 0.84], ["O", 0.3409, 0.1715, 0.6479], ["La", 0.2925, 0.7748, 0.9315], ["O", 0.6414, 0.1729, 0.9101], ["O", 0.4958, 0.5128, 0.9617], ["O", 0.4996, 0.9871, 0.9629], ["O", 0.8179, 0.16, 0.6493], ["O", 0.7211, 0.2635, 0.8038], ["Zr", 0.8077, 0.466, 0.8279], ["O", 0.0386, 0.9183, 0.8467], ["Zr", 0.2155, 0.5137, 0.7502], ["Zr", 0.6743, 0.04, 0.9346], ["O", 0.174, 0.3432, 0.6478], ["O", 0.3375, 0.1837, 0.9619], ["O", 0.2149, 0.8629, 0.7318], ["O", 0.6494, 0.3834, 0.7574], ["O", 0.0407, 0.2879, 0.7407], ["Zr", 0.0291, 0.3092, 0.9358], ["O", 0.16, 0.8404, 0.9637], ["O", 0.0532, 0.5648, 0.7488], ["O", 0.3475, 0.6612, 0.9641], ["O", 0.6724, 0.3382, 0.9627], ["O", 0.774, 0.6195, 0.8526], ["Zr", 0.0005, 0.7306, 0.7535], ["O", 0.337, 0.6723, 0.6484], ["O", 0.0044, 0.4224, 0.9042], ["O", 0.6167, 0.064, 0.8495], ["La", 0.1591, 0.4482, 0.8647], ["Zr", 0.5461, 0.4692, 0.8662], ["Zr", 0.9338, 0.004, 0.8832], ["O", 0.2748, 0.5309, 0.7043], ["La", 0.1948, 0.7172, 0.6851], ["O", 0.8175, 0.0055, 0.6985], ["Zr", 0.4285, 0.4972, 0.7994], ["La", 0.8674, 0.9929, 0.751], ["O", 0.0979, 0.985, 0.9028], ["Zr", 0.4625, 0.9197, 0.7407], ["La", 0.8245, 0.3105, 0.7502]]}, "structure_after_r2scan": {"lattice_angstrom": [[9.228, 5.328, 0.0], [-9.228, 5.328, 0.0], [0.0, 0.0, 44.756]], "sites_fractional": [["Si", 0.9999, 0.5021, 0.6125], ["Si", 0.1664, 0.8344, 0.6132], ["Si", 0.9964, 0.9977, 0.6135], ["Si", 0.1679, 0.335, 0.612], ["Si", 0.3323, 0.6658, 0.6118], ["Si", 0.332, 0.167, 0.6119], ["Si", 0.497, 0.4992, 0.6123], ["Si", 0.6622, 0.8311, 0.6128], ["Si", 0.4968, 0.0029, 0.6118], ["Si", 0.6643, 0.332, 0.6106], ["Si", 0.8328, 0.6674, 0.6129], ["Si", 0.8292, 0.1643, 0.6125], ["C", 0.1663, 0.6673, 0.5986], ["C", 0.3309, 1.0, 0.5981], ["C", 0.1635, 0.1648, 0.5989], ["C", 0.3331, 0.501, 0.5975], ["C", 0.4984, 0.8349, 0.5988], ["C", 0.4986, 0.3342, 0.5979], ["C", 0.6658, 0.6667, 0.5991], ["C", 0.8304, 0.998, 0.599], ["C", 0.6651, 0.1662, 0.5977], ["C", 0.8323, 0.5009, 0.5986], ["C", 0.9989, 0.8331, 0.5991], ["C", 0.9975, 0.3329, 0.5992], ["Si", 0.1667, 0.6667, 0.5563], ["Si", 0.3327, 0.9997, 0.5561], ["Si", 0.1657, 0.1657, 0.5565], ["Si", 0.3333, 0.5002, 0.5559], ["Si", 0.4998, 0.8337, 0.5562], ["Si", 0.4996, 0.3337, 0.5559], ["Si", 0.6667, 0.6668, 0.5564], ["Si", 0.8328, 0.9994, 0.5564], ["Si", 0.6664, 0.1663, 0.5558], ["Si", 0.8333, 0.5005, 0.5561], ["Si", 0.9999, 0.8334, 0.5565], ["Si", 0.9993, 0.3331, 0.5565], ["C", 0.1667, 0.5, 0.5421], ["C", 0.3333, 0.8333, 0.5421], ["C", 0.1667, 1.0, 0.5421], ["C", 0.3333, 0.3333, 0.5421], ["C", 0.5, 0.6667, 0.5421], ["C", 0.5, 0.1667, 0.5421], ["C", 0.6667, 0.5, 0.5421], ["C", 0.8333, 0.8333, 0.5421], ["C", 0.6667, 1.0, 0.5421], ["C", 0.8333, 0.3333, 0.5421], ["C", 0.0, 0.6667, 0.5421], ["C", 0.0, 0.1667, 0.5421], ["Si", 0.1667, 0.5, 0.4998], ["Si", 0.3333, 0.8333, 0.4998], ["Si", 0.1667, 1.0, 0.4998], ["Si", 0.3333, 0.3333, 0.4998], ["Si", 0.5, 0.6667, 0.4998], ["Si", 0.5, 0.1667, 0.4998], ["Si", 0.6667, 0.5, 0.4998], ["Si", 0.8333, 0.8333, 0.4998], ["Si", 0.6667, 1.0, 0.4998], ["Si", 0.8333, 0.3333, 0.4998], ["Si", 0.0, 0.6667, 0.4998], ["Si", 0.0, 0.1667, 0.4998], ["C", 0.1667, 0.6667, 0.4857], ["C", 0.3333, 0.0, 0.4857], ["C", 0.1667, 0.1667, 0.4857], ["C", 0.3333, 0.5, 0.4857], ["C", 0.5, 0.8333, 0.4857], ["C", 0.5, 0.3333, 0.4857], ["C", 0.6667, 0.6667, 0.4857], ["C", 0.8333, 0.0, 0.4857], ["C", 0.6667, 0.1667, 0.4857], ["C", 0.8333, 0.5, 0.4857], ["C", 0.0, 0.8333, 0.4857], ["C", 0.0, 0.3333, 0.4857], ["Si", 0.1667, 0.6667, 0.4435], ["Si", 0.3333, 0.0, 0.4435], ["Si", 0.1667, 0.1667, 0.4435], ["Si", 0.3333, 0.5, 0.4435], ["Si", 0.5, 0.8333, 0.4435], ["Si", 0.5, 0.3333, 0.4435], ["Si", 0.6667, 0.6667, 0.4435], ["Si", 0.8333, 0.0, 0.4435], ["Si", 0.6667, 0.1667, 0.4435], ["Si", 0.8333, 0.5, 0.4435], ["Si", 0.0, 0.8333, 0.4435], ["Si", 0.0, 0.3333, 0.4435], ["C", 1.0, 0.5, 0.4296], ["C", 0.1667, 0.8333, 0.4296], ["C", 0.0, 0.0, 0.4296], ["C", 0.1667, 0.3333, 0.4296], ["C", 0.3333, 0.6667, 0.4296], ["C", 0.3333, 0.1667, 0.4296], ["C", 0.5, 0.5, 0.4296], ["C", 0.6667, 0.8333, 0.4296], ["C", 0.5, 1.0, 0.4296], ["C", 0.6667, 0.3333, 0.4296], ["C", 0.8333, 0.6667, 0.4296], ["C", 0.8333, 0.1667, 0.4296], ["Si", 1.0, 0.5, 0.3873], ["Si", 0.1667, 0.8333, 0.3873], ["Si", 0.0, 0.0, 0.3873], ["Si", 0.1667, 0.3333, 0.3873], ["Si", 0.3333, 0.6667, 0.3873], ["Si", 0.3333, 0.1667, 0.3873], ["Si", 0.5, 0.5, 0.3873], ["Si", 0.6667, 0.8333, 0.3873], ["Si", 0.5, 1.0, 0.3873], ["Si", 0.6667, 0.3333, 0.3873], ["Si", 0.8333, 0.6667, 0.3873], ["Si", 0.8333, 0.1667, 0.3873], ["C", 0.1667, 0.6667, 0.3732], ["C", 0.3333, 0.0, 0.3732], ["C", 0.1667, 0.1667, 0.3732], ["C", 0.3333, 0.5, 0.3732], ["C", 0.5, 0.8333, 0.3732], ["C", 0.5, 0.3333, 0.3732], ["C", 0.6667, 0.6667, 0.3732], ["C", 0.8333, 0.0, 0.3732], ["C", 0.6667, 0.1667, 0.3732], ["C", 0.8333, 0.5, 0.3732], ["C", 0.0, 0.8333, 0.3732], ["C", 0.0, 0.3333, 0.3732], ["H", 0.1667, 0.6667, 0.3493], ["H", 0.3333, 0.0, 0.3493], ["H", 0.1667, 0.1667, 0.3493], ["H", 0.3333, 0.5, 0.3493], ["H", 0.5, 0.8333, 0.3493], ["H", 0.5, 0.3333, 0.3493], ["H", 0.6667, 0.6667, 0.3493], ["H", 0.8333, 0.0, 0.3493], ["H", 0.6667, 0.1667, 0.3493], ["H", 0.8333, 0.5, 0.3493], ["H", 0.0, 0.8333, 0.3493], ["H", 0.0, 0.3333, 0.3493], ["Si", 0.0016, 0.4952, 0.9985], ["Si", 0.1658, 0.8337, 0.0007], ["Si", 0.0012, 0.0016, 0.001], ["Si", 0.1717, 0.3323, 0.0019], ["Si", 0.3363, 0.6639, 0.0003], ["Si", 0.3349, 0.1683, 0.9989], ["Si", 0.4996, 0.5014, 0.9992], ["Si", 0.6682, 0.8344, 0.9996], ["Si", 0.5002, 0.9974, 0.9997], ["Si", 0.6673, 0.3336, 0.9987], ["Si", 0.8335, 0.664, 0.9991], ["Si", 0.8348, 0.1679, 0.0017], ["C", 0.1675, 0.6656, 0.0129], ["C", 0.3346, 0.0007, 0.013], ["C", 0.169, 0.165, 0.0147], ["C", 0.3357, 0.4997, 0.0149], ["C", 0.5014, 0.8325, 0.0142], ["C", 0.501, 0.3349, 0.013], ["C", 0.6678, 0.6666, 0.0128], ["C", 0.8336, 0.0001, 0.0143], ["C", 0.6659, 0.1661, 0.0137], ["C", 0.8359, 0.4993, 0.013], ["C", 0.9987, 0.832, 0.0141], ["C", 0.003, 0.3326, 0.0145], ["Si", 0.1664, 0.6661, 0.0557], ["Si", 0.3337, 0.0005, 0.0559], ["Si", 0.1673, 0.1662, 0.0565], ["Si", 0.3341, 0.5001, 0.0566], ["Si", 0.5004, 0.8332, 0.0562], ["Si", 0.5, 0.3337, 0.0556], ["Si", 0.6666, 0.6663, 0.0557], ["Si", 0.833, 0.9997, 0.0564], ["Si", 0.6661, 0.1665, 0.056], ["Si", 0.834, 0.5, 0.0556], ["Si", 0.9994, 0.8326, 0.0562], ["Si", 0.0005, 0.3334, 0.0565], ["C", 0.1667, 0.5, 0.0702], ["C", 0.3333, 0.8333, 0.0702], ["C", 0.1667, 1.0, 0.0702], ["C", 0.3333, 0.3333, 0.0702], ["C", 0.5, 0.6667, 0.0702], ["C", 0.5, 0.1667, 0.0702], ["C", 0.6667, 0.5, 0.0702], ["C", 0.8333, 0.8333, 0.0702], ["C", 0.6667, 1.0, 0.0702], ["C", 0.8333, 0.3333, 0.0702], ["C", 0.0, 0.6667, 0.0702], ["C", 0.0, 0.1667, 0.0702], ["Si", 0.1667, 0.5, 0.1125], ["Si", 0.3333, 0.8333, 0.1125], ["Si", 0.1667, 1.0, 0.1125], ["Si", 0.3333, 0.3333, 0.1125], ["Si", 0.5, 0.6667, 0.1125], ["Si", 0.5, 0.1667, 0.1125], ["Si", 0.6667, 0.5, 0.1125], ["Si", 0.8333, 0.8333, 0.1125], ["Si", 0.6667, 1.0, 0.1125], ["Si", 0.8333, 0.3333, 0.1125], ["Si", 0.0, 0.6667, 0.1125], ["Si", 0.0, 0.1667, 0.1125], ["C", 0.1667, 0.6667, 0.1266], ["C", 0.3333, 0.0, 0.1266], ["C", 0.1667, 0.1667, 0.1266], ["C", 0.3333, 0.5, 0.1266], ["C", 0.5, 0.8333, 0.1266], ["C", 0.5, 0.3333, 0.1266], ["C", 0.6667, 0.6667, 0.1266], ["C", 0.8333, 0.0, 0.1266], ["C", 0.6667, 0.1667, 0.1266], ["C", 0.8333, 0.5, 0.1266], ["C", 0.0, 0.8333, 0.1266], ["C", 0.0, 0.3333, 0.1266], ["Si", 0.1667, 0.6667, 0.1688], ["Si", 0.3333, 0.0, 0.1688], ["Si", 0.1667, 0.1667, 0.1688], ["Si", 0.3333, 0.5, 0.1688], ["Si", 0.5, 0.8333, 0.1688], ["Si", 0.5, 0.3333, 0.1688], ["Si", 0.6667, 0.6667, 0.1688], ["Si", 0.8333, 0.0, 0.1688], ["Si", 0.6667, 0.1667, 0.1688], ["Si", 0.8333, 0.5, 0.1688], ["Si", 0.0, 0.8333, 0.1688], ["Si", 0.0, 0.3333, 0.1688], ["C", 1.0, 0.5, 0.1827], ["C", 0.1667, 0.8333, 0.1827], ["C", 0.0, 0.0, 0.1827], ["C", 0.1667, 0.3333, 0.1827], ["C", 0.3333, 0.6667, 0.1827], ["C", 0.3333, 0.1667, 0.1827], ["C", 0.5, 0.5, 0.1827], ["C", 0.6667, 0.8333, 0.1827], ["C", 0.5, 1.0, 0.1827], ["C", 0.6667, 0.3333, 0.1827], ["C", 0.8333, 0.6667, 0.1827], ["C", 0.8333, 0.1667, 0.1827], ["Si", 1.0, 0.5, 0.225], ["Si", 0.1667, 0.8333, 0.225], ["Si", 0.0, 0.0, 0.225], ["Si", 0.1667, 0.3333, 0.225], ["Si", 0.3333, 0.6667, 0.225], ["Si", 0.3333, 0.1667, 0.225], ["Si", 0.5, 0.5, 0.225], ["Si", 0.6667, 0.8333, 0.225], ["Si", 0.5, 1.0, 0.225], ["Si", 0.6667, 0.3333, 0.225], ["Si", 0.8333, 0.6667, 0.225], ["Si", 0.8333, 0.1667, 0.225], ["C", 0.1667, 0.6667, 0.2391], ["C", 0.3333, 0.0, 0.2391], ["C", 0.1667, 0.1667, 0.2391], ["C", 0.3333, 0.5, 0.2391], ["C", 0.5, 0.8333, 0.2391], ["C", 0.5, 0.3333, 0.2391], ["C", 0.6667, 0.6667, 0.2391], ["C", 0.8333, 0.0, 0.2391], ["C", 0.6667, 0.1667, 0.2391], ["C", 0.8333, 0.5, 0.2391], ["C", 0.0, 0.8333, 0.2391], ["C", 0.0, 0.3333, 0.2391], ["H", 0.1667, 0.6667, 0.263], ["H", 0.3333, 0.0, 0.263], ["H", 0.1667, 0.1667, 0.263], ["H", 0.3333, 0.5, 0.263], ["H", 0.5, 0.8333, 0.263], ["H", 0.5, 0.3333, 0.263], ["H", 0.6667, 0.6667, 0.263], ["H", 0.8333, 0.0, 0.263], ["H", 0.6667, 0.1667, 0.263], ["H", 0.8333, 0.5, 0.263], ["H", 0.0, 0.8333, 0.263], ["H", 0.0, 0.3333, 0.263], ["O", 0.8823, 0.1082, 0.913], ["Zr", 0.4852, 0.1948, 0.6792], ["O", 0.2157, 0.4096, 0.7919], ["O", 0.3417, 0.9474, 0.8886], ["O", 0.3357, 0.154, 0.7098], ["O", 0.8111, 0.8104, 0.9112], ["O", 0.662, 0.9815, 0.7549], ["Zr", 0.873, 0.8352, 0.6832], ["O", 0.5031, 0.0182, 0.649], ["O", 0.6038, 0.4984, 0.9128], ["O", 0.4916, 0.5053, 0.6489], ["O", 0.925, 0.6235, 0.7996], ["O", 0.6639, 0.328, 0.6475], ["O", 0.6684, 0.3538, 0.8649], ["Zr", 0.8194, 0.4785, 0.6767], ["O", 0.5809, 0.4243, 0.8123], ["O", 0.7961, 0.7078, 0.7593], ["Zr", 0.6081, 0.6874, 0.9269], ["Zr", 0.8219, 0.1467, 0.8316], ["O", 0.9008, 0.6389, 0.71], ["O", 0.1854, 0.3314, 0.9655], ["O", 0.5474, 0.8457, 0.9118], ["La", 0.4992, 0.8082, 0.8571], ["O", 0.9808, 0.9851, 0.6504], ["O", 0.4654, 0.8121, 0.6999], ["La", 0.8166, 0.7789, 0.8158], ["O", 0.7679, 0.9281, 0.8527], ["O", 0.5502, 0.6819, 0.8184], ["O", 0.3973, 0.1284, 0.8318], ["O", 0.8365, 0.6674, 0.9617], ["O", 0.8384, 0.1721, 0.9647], ["O", 0.042, 0.7139, 0.9083], ["O", 0.3484, 0.3905, 0.8408], ["O", 0.206, 0.3373, 0.9101], ["Zr", 0.5088, 0.1457, 0.8745], ["La", 0.1684, 0.1449, 0.8187], ["O", 0.6208, 0.3974, 0.6985], ["O", 0.355, 0.6861, 0.7629], ["Zr", 0.5073, 0.2142, 0.7935], ["O", 0.0153, 0.1823, 0.8551], ["La", 0.8033, 0.4525, 0.9231], ["O", 0.6543, 0.6815, 0.701], ["O", 0.4141, 0.264, 0.891], ["O", 0.5916, 0.1066, 0.7051], ["Zr", 0.2448, 0.0333, 0.7445], ["Zr", 0.6462, 0.9926, 0.6769], ["O", 0.4643, 0.5004, 0.7532], ["Zr", 0.4576, 0.6183, 0.6795], ["Zr", 0.9956, 0.8488, 0.938], ["O", 0.07, 0.9197, 0.7749], ["Zr", 0.3698, 0.329, 0.9319], ["O", 0.4308, 0.0396, 0.7639], ["O", 0.6701, 0.8408, 0.9626], ["O", 0.8854, 0.3601, 0.6987], ["O", 0.002, 0.0006, 0.9645], ["Zr", 0.1403, 0.8315, 0.8723], ["O", 0.0028, 0.4751, 0.9618], ["O", 0.0242, 0.9346, 0.7153], ["La", 0.0295, 0.2446, 0.6845], ["O", 0.6485, 0.8239, 0.6504], ["O", 0.4831, 0.6085, 0.8853], ["O", 0.9972, 0.5131, 0.6494], ["O", 0.1695, 0.8331, 0.6496], ["Zr", 0.6442, 0.5321, 0.735], ["O", 0.3214, 0.2057, 0.7768], ["O", 0.2197, 0.6971, 0.8603], ["O", 0.8358, 0.6665, 0.6505], ["O", 0.9031, 0.0704, 0.8006], ["O", 0.9279, 0.371, 0.8398], ["O", 0.3454, 0.1727, 0.6479], ["La", 0.2906, 0.7733, 0.9315], ["O", 0.642, 0.169, 0.9102], ["O", 0.4942, 0.5092, 0.9616], ["O", 0.501, 0.9862, 0.9628], ["O", 0.8145, 0.149, 0.6494], ["O", 0.7191, 0.2471, 0.8024], ["Zr", 0.8003, 0.4525, 0.8267], ["O", 0.0366, 0.9161, 0.8464], ["Zr", 0.1888, 0.4749, 0.7507], ["Zr", 0.6744, 0.0345, 0.9347], ["O", 0.1768, 0.3438, 0.6478], ["O", 0.3366, 0.18, 0.962], ["O", 0.2121, 0.8279, 0.7339], ["O", 0.6529, 0.3713, 0.758], ["O", 0.0258, 0.2561, 0.7398], ["Zr", 0.028, 0.3056, 0.936], ["O", 0.1578, 0.8372, 0.9636], ["O", 0.035, 0.5312, 0.7518], ["O", 0.3438, 0.6582, 0.964], ["O", 0.6695, 0.3369, 0.9628], ["O", 0.7661, 0.6092, 0.8513], ["Zr", 0.9942, 0.7042, 0.7559], ["O", 0.338, 0.666, 0.6489], ["O", 0.0053, 0.4209, 0.9046], ["O", 0.6156, 0.0594, 0.8494], ["La", 0.1553, 0.4423, 0.8648], ["Zr", 0.5433, 0.4646, 0.8658], ["Zr", 0.9337, 0.0003, 0.8827], ["O", 0.2645, 0.5108, 0.7053], ["La", 0.1871, 0.7009, 0.6848], ["O", 0.8166, 0.9929, 0.6988], ["Zr", 0.4311, 0.4942, 0.7982], ["La", 0.8841, 0.9871, 0.7508], ["O", 0.0972, 0.9818, 0.9026], ["Zr", 0.4556, 0.8751, 0.7441], ["La", 0.7839, 0.2623, 0.7445]]}, "definitions": "The barrier for holes is the channel's valence edge less the insulator's, and that for electrons is the insulator's conduction edge less the channel's. By our own rule, the glass's valence edge passes over one filled level for every 20 anions, which in oxides usually puts it 0.2 to 0.7 eV under the highest, and with nitrogen can put it further. Its conduction edge passes over up to as many empty levels that are spread over fewer than ten atoms.", "run_times": ["r²SCAN and HSE06 on the channel's crystal (8 atoms): 8 s on 16 vCPUs (Intel Xeon).", "melt, quench and vibrations of the glass with PET-MAD, 6 runs (97 atoms): 1,274 to 2,112 s each on 4 vCPUs (AMD EPYC, Intel Xeon).", "r²SCAN relaxation of the glass in the DFT code, 6 runs (97 atoms): 145 to 419 s each on 16 vCPUs (AMD EPYC).", "levels of the glass in the DFT code, once with HSE06 and twice with dielectric-dependent PBE0, 6 runs (97 atoms): 240 to 477 s each on 16 vCPUs (AMD EPYC, Intel Xeon).", "melt and quench of the insulator on the channel with PET-MAD, 10 runs (274 atoms): 1,024 to 1,807 s each on 16 vCPUs (AMD EPYC).", "r²SCAN relaxation of the stack in the DFT code, 10 runs (370 atoms): 224 to 749 s each on 16 vCPUs (AMD EPYC, Intel Xeon)."]}